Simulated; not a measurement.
{"formula": "La3BiTe3", "space_group": "R-3", "property": "refractive index and optical absorption", "method": {"name": "r²SCAN with spin–orbit coupling, by independent particles, with the shift that would give HSE06's gap without the coupling, and without excitons, local fields or phonons", "program": "dft", "known_error": "In our tests it missed 15 measured gaps of compounds of Tl, Pb or Bi by 0.4 eV on average, mostly too low, and eight refractive indices were 4% too high."}, "notes": ["Each transition is smeared by 0.1 eV, which limits how well an onset is placed.", "r²SCAN misplaces the f levels of La, so the transitions from or to them are unreliable.", "The remaining notes are on the crystal's structure and ground state.", "The ground state's two gaps alone don't show whether spin–orbit coupling has inverted the bands.", "Without spin–orbit coupling, the gap in r²SCAN+rVV10 of a compound of Pb, Bi or Po can be far wider than the real one, as it is in PbTe and Bi₂Te₃.", "With spin–orbit coupling a gap in r²SCAN+rVV10 is usually too narrow, unless the bands are inverted, so it needn't be nearer the real one than the gap without."], "caution": "Some of these results are doubtful; see the notes after them.", "values": {"refractive_index_at_long_wavelengths": 3.47, "electronic_permittivity": 12.0, "refractive_index_at_589_nm": 3.66, "refractive_index_at_589_nm_by_polarisation": {"across c": 3.65, "along c": 3.66}, "birefringence_at_long_wavelengths": 0.195, "birefringence_at_589_nm": 0.01, "abbe_number": null, "onset_of_direct_absorption_at_1_per_μm_eV": 0.76, "onset_above_band_gap_eV": 0.22, "onset_of_direct_absorption_at_10_per_μm_eV": 1.19, "direct_absorption_at_589_nm_per_μm": 14, "efficiency_of_an_ideal_solar_cell_0.5_μm_thick_by_direct_absorption_percent": 15.0}, "structure": {"cell": {"a": 9.545, "c": 19.482}, "sites": [["La", "18f", 0.0128, 0.3855, 0.4215], ["Bi", "6c", 0, 0, 0.1613], ["Te", "18f", 0.0094, 0.2748, 0.5916]], "relaxed_in": "r²SCAN+rVV10", "starting_structure": "a calculated one from the Alexandria database"}, "ground_state": {"method": "r²SCAN+rVV10", "program": "dft", "energy_above_hull_meV_per_atom": 106, "magnetic_order": "none"}, "notes_on_the_results": {"notes": ["Every transition is moved up by 0.18 eV, which without the coupling would make the least direct gap 0.91 eV, as in HSE06. The coupling narrows r²SCAN's least direct gap by 0.35 eV, to 0.38 eV, which the shift makes 0.57 eV. It narrows r²SCAN's band gap by 0.32 eV, and the same change turns the 0.86 eV in HSE06 into 0.54 eV.", "Some polarisation reaches 1 per μm at 0.67 eV, and at 0.89 eV all of them do, a spread of 0.23 eV. By axis, it is first reached at 0.67 eV across c and 0.89 eV along c.", "Up to 8 eV, the mean ε₂, smoothed, has peaks of 7.4 at 1.3 eV, 9.2 at 2.6 eV and 12 at 3.8 eV.", "Light of 589 nm lies above the direct gap, so the index there is the real part of a complex one, which we haven't tested and which can change fast with the wavelength. The mean index rises by 0.1717 from 656 to 486 nm, for an Abbe number of 15.5, which doesn't count, since the crystal absorbs at or near those wavelengths.", "Sunlight (AM1.5G) offers 65.1 mA/cm² above the band gap of 0.54 eV, of which a film 500 nm thick on a mirror, with no reflection at its front, absorbs 58.3. With only the radiative loss of a perfect absorber with that gap, a film's efficiency would be 15.0%.", "Without the coupling, by the same functional and shift, absorption would reach 1 per μm at 0.98 eV, which is 0.12 eV above its band gap of 0.86 eV; the spread between polarisations would be 0.27 eV; at 589 nm the absorption would be 15 per μm and the index 3.33; a film's efficiency would be 25.9%."]}, "run_times": {"this_property": ["r²SCAN single point, 2 runs (14 atoms): 21 s (3×3×3 k-mesh) and 50 s (80 k-points) on 4 vCPUs (AMD EPYC).", "r²SCAN single point with band energies, 3 runs (14 atoms, 50 k-points): from 12 s to 30 s (both of those: bands at 45 k-points) on 16 vCPUs (AMD EPYC), summing to 58 s.", "HSE06 single point with band energies (14 atoms, 50 k-points, bands at 3 k-points): 3.9 min on 32 vCPUs (Intel Xeon).", "r²SCAN+SOC single point with band energies (14 atoms, 50 k-points, with a search for the band edges): 5.7 min on 16 vCPUs (AMD EPYC).", "r²SCAN+SOC ground state and band symmetries (14 atoms, 4×4×4 k-mesh): 1.8 min on 16 vCPUs (AMD EPYC).", "r²SCAN+SOC single point with independent-particle optics (14 atoms, 3×3×3 k-mesh, 6×6×6 k-mesh for the optics, 318 empty bands): 38 min on 16 vCPUs (Intel Xeon).", "r²SCAN single point with independent-particle optics (14 atoms, 3×3×3 k-mesh, 6×6×6 k-mesh for the optics, 159 empty bands): 96 s on 16 vCPUs (Intel Xeon).", "r²SCAN single point with independent-particle optics (14 atoms, 4×4×4 k-mesh, 159 empty bands): 19 min on 4 vCPUs (AMD EPYC).", "Together these used 16 vCPU-hours."]}}